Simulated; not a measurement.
{"material": "amorphous Si₂₇Al₂₁Te₅₂ oxide", "nominal_atomic_percent": {"Al": 7.25, "O": 65.46, "Si": 9.33, "Te": 17.96}, "how_its_cells_were_made": "The learned potential PET-MAD-S 1.6 cooled 6 melts of about 100 atoms (starting temperature 3400 to 4300 K) at 74 to 94 K/ps, with its pressure corrected to DFT's, to 45% of their starting temperature, and then to 300 K in a few ps. VASP, in r²SCAN+rVV10 without spin, then relaxed each glass's atoms and volume at 0 K. Springs kept the hot anions from pairing. So fast a quench leaves more disorder than a real glass has, and the composition may really crystallise or unmix.", "cell": "Number 5 of 6. One cell's values scatter about the glass's.", "atoms_in_the_cell": {"Al": 6, "O": 65, "Si": 10, "Te": 18}, "structure": {"method": "A learned potential's quench, last relaxed in r²SCAN+rVV10 by our DFT code.", "cubic_cell_side_angstrom": 11.467, "positions_angstrom": {"Al": [[10.45, 0.74, 0.37], [8.38, 8.89, 7.27], [5.03, 4.02, 4.83], [1.96, 2.32, 0.46], [8.87, 5.1, 10.62], [0.03, 6.5, 0.31]], "O": [[9.46, 8.34, 6.04], [6.18, 0.12, 1.91], [5.14, 3.42, 6.47], [9.3, 5.29, 4.86], [7.43, 5.68, 6.85], [3.72, 4.58, 1.69], [10.07, 9.09, 3.47], [4.15, 10.71, 9.08], [3.7, 7.17, 0.61], [4.56, 2.87, 3.64], [1.37, 6.02, 1.34], [0.17, 9.67, 5.39], [4.03, 8.22, 9.88], [3.44, 3.52, 8.54], [10.64, 4.95, 0.21], [7.4, 5.29, 9.57], [5.44, 6.97, 2.7], [8.1, 1.99, 2.4], [0.85, 0.92, 0.0], [7.76, 8.47, 1.64], [3.92, 8.86, 7.18], [2.79, 5.92, 7.05], [0.75, 3.04, 1.53], [3.92, 5.4, 4.67], [6.76, 0.4, 4.68], [8.67, 0.01, 0.49], [2.43, 7.96, 5.28], [8.0, 4.36, 0.56], [0.67, 0.9, 6.63], [5.28, 1.75, 8.56], [0.98, 4.58, 8.67], [6.46, 8.03, 10.84], [3.56, 10.08, 2.22], [10.52, 11.4, 10.19], [3.34, 1.97, 1.5], [7.88, 0.84, 6.97], [9.16, 10.82, 5.16], [3.03, 5.82, 9.74], [6.89, 11.07, 9.45], [7.95, 7.67, 8.4], [7.09, 9.81, 6.48], [10.51, 0.32, 2.14], [10.83, 3.81, 7.01], [11.36, 2.21, 9.2], [9.11, 6.83, 10.99], [1.24, 9.82, 9.89], [10.11, 4.18, 2.6], [0.9, 8.15, 7.61], [6.74, 4.44, 4.53], [5.51, 6.68, 8.39], [5.93, 9.51, 3.63], [2.08, 3.63, 10.81], [2.0, 3.54, 6.3], [3.4, 1.42, 6.75], [1.18, 8.69, 2.86], [3.0, 1.24, 10.31], [5.75, 3.1, 1.24], [9.76, 4.31, 9.32], [2.45, 10.69, 4.62], [0.6, 7.06, 10.21], [10.98, 6.66, 3.45], [10.81, 7.93, 1.14], [0.36, 4.48, 4.55], [9.9, 2.46, 0.45], [9.2, 10.19, 8.19]], "Si": [[10.06, 9.44, 5.06], [10.79, 3.64, 1.2], [7.68, 11.16, 5.82], [4.33, 3.09, 2.06], [11.02, 3.67, 8.65], [2.42, 4.35, 9.47], [11.09, 8.09, 2.7], [10.54, 5.14, 3.8], [4.28, 2.59, 7.54], [7.12, 6.27, 8.37]], "Te": [[3.96, 6.83, 5.97], [4.65, 6.49, 10.43], [0.82, 0.46, 9.57], [7.5, 2.59, 0.66], [5.28, 11.32, 3.5], [8.04, 4.24, 5.81], [8.24, 8.46, 11.21], [5.76, 8.56, 1.89], [8.45, 0.35, 8.78], [1.88, 1.72, 5.59], [1.82, 9.47, 6.35], [8.63, 0.07, 2.37], [0.82, 5.02, 6.39], [1.87, 10.48, 2.82], [3.03, 6.28, 2.15], [5.14, 9.1, 8.58], [4.78, 0.72, 10.11], [0.02, 8.54, 9.27]]}}, "density": {"method": "The volume that VASP's r²SCAN+rVV10 gave after the learned potential's quench.", "known_error": "It was 4% from the measured density (root mean square) in 45 oxide glasses and dense films.", "g_per_cm3": 4.16}, "thermal_conductivity": {"method": "Calculated by the harmonic theory of Allen and Feldman, in r²SCAN+rVV10 without spin, by our plane-wave PAW DFT code. That relaxed the cell's atoms again at its volume, to 0.003 eV/Å, and found its force constants by perturbation theory, at 500 eV and Γ. They were interpolated to 4×4×4 wavevectors, with the long-ranged forces of the Born charges. A mode's diffusivity sums its couplings to the others by the heat flux, and we gave that sum's delta function a Gaussian's standard deviation of 1.2 meV, which is four spacings of the lower half of the modes. The modes have Bose–Einstein statistics, and the structure is frozen at every temperature. Anharmonicity, the long free paths of sound waves, any electrons' heat and a film's interfaces are left out.", "known_error": "It usually reads low, and it failed its check on films. For about 55 bulk oxide glasses at room temperature, it gave a median 0.8 of the measured value, and 0.65 to 1.1 for eight in ten. About a quarter of those were measured as diffusivities, which we multiplied by our own heat capacities. For 19 oxide and nitride films the median was 0.8 too, but that range was 0.5 to 1.6, and it predicted the changes between one laboratory's films no better than assuming none. In–Zn and In–Ga–Zn oxides read 0.45 to 0.75, and no oxide of Hf or Zr could be checked. Other temperatures are nearly unchecked, and the cold values can be much lower still, as Si₃N₄'s was at 100 K.", "at_300_k_w_per_m_k": 0.521, "along_x_y_and_z_at_300_k_w_per_m_k": [0.559, 0.445, 0.56], "by_temperature_w_per_m_k": {"100 K": 0.302, "150 K": 0.391, "200 K": 0.45, "250 K": 0.491, "300 K": 0.521, "400 K": 0.561, "500 K": 0.584, "600 K": 0.599}}, "dielectric_response": {"method": "Perturbation theory in r²SCAN+rVV10 by our DFT code, on a shifted 2×2×2 mesh, with the ions' part from the harmonic modes at Γ. One soft mode can dominate that part in a cell.", "known_error": "These weren't themselves checked against measurements. In 356 oxide cells both constants were a median 2% above those of a method in VASP, whose static constant erred by about 25% against measured oxides. That one was 1.6 to 1.8 times too high for five of nine films with much La or Zr, and only 0.4 to 0.6 of the four highest measured constants, those of Nb₂O₅, SrTa₂O₆, LaLuO₃ and a bismuth borate.", "electronic_dielectric_constant": 3.32, "static_dielectric_constant": 9.47, "mean_born_charges_e": {"Al": 3.0, "O": -1.86, "Si": 3.56, "Te": 3.76}}, "run_times": ["r²SCAN+rVV10 relaxation, perturbation theory with a field and Allen–Feldman sums in our DFT code (99 atoms): 734 s on 16 vCPUs (AMD EPYC)."]}